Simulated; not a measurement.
{"formula": "BiTa7O19", "space_group": "P-6c2", "property": "surface energy and band edges", "of": {"face": "(1 0 -1 3)", "terminations": ["TaO, with TaO3 at 0.34 Å and Ta2O2 at 0.56 Å beneath it as cut", "TaO3, with Ta at 0.26 Å beneath it as cut"]}, "method": {"name": "r²SCAN on a slab, with HSE06 for the band edges that are marked so", "program": "dft", "known_error": "We haven't tested such a face's values against measurement."}, "notes": ["The cut breaks 14.3 Ta–O (1.91 to 2.46 Å) and 3.1 Bi–O (2.43 to 2.69 Å) bonds per nm², for the two new faces together.", "The slab's two sides differ, so its energy and stress are their means, and any pair of numbers is in the order of the terminations.", "The slab is bare and stoichiometric. A learned potential (PET-OMat) chose its cut and starting positions, from which r²SCAN relaxed it, with its middle held. A reconstruction may have been missed.", "The remaining notes are on the crystal's structure and ground state.", "With spin–orbit coupling a gap in r²SCAN is usually too narrow, so it needn't be nearer the real one than the gap without."], "caution": "Some of these results are doubtful; see the notes after them.", "values": {"mean_surface_energy_J_per_m2": 1.46, "ionisation_energy_eV": null, "electron_affinity_eV": null, "mean_tensile_surface_stress_averaged_over_directions_N_per_m": 0.8, "outer_atoms_move_out_from_slab_middle_A": [{"Ta": -0.18, "O": 1.47}, {"O": {"least": -0.18, "greatest": 0.43}, "Ta": -0.31}]}, "structure": {"cell": {"a": 6.226, "c": 20.055}, "sites": [["Bi", "2a", 0, 0, 0], ["Ta", "2c", "1/3", "2/3", 0], ["Ta", "12l", 0.0266, 0.3341, 0.1564], ["O", "4g", 0, 0, 0.134], ["O", "4h", "1/3", "2/3", 0.1669], ["O", "6k", 0.0437, 0.2922, 0.25], ["O", "12l", 0.0991, 0.3832, 0.0571], ["O", "12l", 0.4209, 0.0875, 0.6537]], "relaxed_in": "r²SCAN", "starting_structure": "a measured one from the Crystallography Open Database", "slab": {"atoms": 270, "thickness_A": 21.0, "surface_cell": {"a": 6.23, "b": 25.95, "gamma": 83.1}}}, "ground_state": {"method": "r²SCAN", "program": "dft", "energy_above_hull_meV_per_atom": 0, "magnetic_order": "none"}, "notes_on_the_results": {"notes": ["Once relaxed, the slab seems to have an electric field inside, which tilts its levels from one face to the other. So its levels are unreliable, and aren't given as values.", "Relaxing forms new Ta–O bonds of 1.71 Å in place of severed ones.", "It moves O atoms by up to 2.9 Å, so the values are of a face that has rearranged, and may no longer end as it was cut.", "The surface energy isn't converged with thickness: a thinner slab gives 1.6 J/m².", "The surface stress isn't converged with thickness: a thinner slab gives 0.4 N/m.", "The values leave out spin–orbit coupling, which takes the crystal's gap from 3.57 to 3.26 eV, and can move both band edges.", "The remaining notes are on the crystal's structure and ground state.", "The ground state's band edges weren't searched for again with spin–orbit coupling, so its gap with that may be too wide.", "Without spin–orbit coupling, a wide gap in r²SCAN of an oxide of Bi is typically within about 10% of the measured edge of absorption."]}, "run_times": {"this_property": ["The learned potential PET-OMat, first guess at the structure, which DFT may not use (54 atoms): 8 s on 4 vCPUs (Intel Xeon).", "The learned potential PET-OMat, screening and relaxations of candidate slabs, 10 runs: from 13 s (at most 128 atoms) to 7.7 min (at most 200 atoms, 1 face) on 16 vCPUs (AMD EPYC), summing to 48 min.", "r²SCAN single point, 22 runs: from 33 s (108 atoms, 4 k-points, cell with vacuum) to 11 min (162 atoms, 27 k-points, cell with vacuum) on 16 vCPUs (AMD EPYC), summing to 93 min.", "r²SCAN single point, 5 runs (54 atoms): from 64 s (24 k-points) to 1.8 min (28 k-points) on 4 vCPUs (AMD EPYC), summing to 6.7 min.", "r²SCAN single point, 4 runs (270 atoms, cell with vacuum): from 11 min (18 k-points) to 22 min (27 k-points) on 32 vCPUs, summing to 61 min.", "r²SCAN relaxation in a fixed cell, 4 runs (cell with vacuum): from 1.9 min (108 atoms, 6 k-points, 10 steps) to 13 min (270 atoms, 3 k-points, 16 steps) on 16 vCPUs (AMD EPYC), summing to 25 min.", "r²SCAN single point with band energies, 2 runs (cell with vacuum): 8.0 min (216 atoms, 8 k-points, bands at 17 k-points) and 13 min (270 atoms, 4 k-points, bands at 11 k-points) on 16 vCPUs (AMD EPYC).", "r²SCAN single point with band energies, 2 runs (54 atoms, bands at 1 k-point): 27 s (9 k-points) and 30 s (16 k-points) on 4 vCPUs (AMD EPYC).", "HSE06 single point with band energies (54 atoms, 9 k-points, bands at 1 k-point): 61 s on 16 vCPUs (AMD EPYC).", "HSE06 single point, 2 runs (cell with vacuum): 24 min (108 atoms, 4 k-points) and 2.3 h (162 atoms, 2 k-points) on 32 vCPUs.", "Together these used 171 vCPU-hours.", "These runs were for 8 cuts of its faces together."]}}